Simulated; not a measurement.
{"formula": "Er3BeCrS7", "space_group": "P6_3", "property": "dielectric response", "method": {"name": "r²SCAN finite displacements for the vibrations and the Born charges, by forces and Berry phases, and PBEsol+U (U = 2.8 eV on Cr) perturbation theory for the electronic permittivity, at 0 K, in its magnetic order", "program": "our DFT code", "known_error": "In our tests on magnetic insulators, nearly all with a U, PBEsol's electronic permittivity on its own structures was typically 17% above the measured one (17 crystals, whose mean errors ran from 5 to 40%), and in CrN, where it stood in as it does here, both permittivities were about 35% above those of one measured film, but no tested crystal had 4f in the core."}, "notes": ["The indices and the reflectance, at normal incidence, hold well below the gap and above the vibrations, and the polarisability is by Clausius and Mossotti's relation. A single permittivity is a mean over directions, and the single index and the reflectance follow from the mean electronic permittivity. The principal indices are listed lowest first, and the birefringence is their spread.", "Tensors have x along a and y in the plane of a and b, and a Born tensor is that of the atom at its site's listed position, with a row for each direction of the field. An element's sites are numbered in the structure's order.", "The listed frequencies are harmonic, at Γ and transverse, with each degenerate set given once. Stability away from Γ wasn't calculated.", "The static permittivity is for a cell that keeps its shape, so it leaves out any part from a piezoelectric strain.", "The remaining notes are on the crystal's structure and ground state.", "Er is calculated as trivalent, with its 4f electrons held in the core, so their moment and levels are left out. Its PAW file is pslibrary's, regenerated with an added f projector that was set by agreement with VASP.", "r²SCAN can choose the wrong magnetic order, or give one to a crystal that really has none."], "caution": "Some of these results are doubtful; see the notes after them.", "values": {"static_permittivity": 16.7, "electronic_permittivity": 8.28, "ionic_permittivity": 8.38, "refractive_index": 2.88, "principal_refractive_indices": [2.84, 2.84, 2.95], "birefringence": 0.11, "reflectance_below_the_gap": 0.234, "electronic_polarisability_Å3_per_formula_unit": 39.5, "static_permittivity_tensor": [[16.8, 0, 0], [0, 16.8, 0], [0, 0, 16.4]], "electronic_permittivity_tensor": [[8.07, 0, 0], [0, 8.07, 0], [0, 0, 8.7]], "born_charges_e": [{"site": "Er", "mean": 3.99, "tensor": [[3.51, -0.21, 0.21], [-0.11, 4.83, 0.67], [0.22, 0.25, 3.64]]}, {"site": "Be", "mean": 1.68, "tensor": [[1.47, 0.02, 0], [-0.02, 1.47, 0], [0, 0, 2.08]]}, {"site": "Cr", "mean": 2.16, "tensor": [[1.37, -0.02, 0], [0.02, 1.37, 0], [0, 0, 3.74]]}, {"site": "S1", "mean": -2.34, "tensor": [[-2.26, 0.01, 0], [-0.01, -2.26, 0], [0, 0, -2.5]]}, {"site": "S2", "mean": -2.09, "tensor": [[-1.72, 0.01, 0.1], [-0.1, -1.96, -0.59], [0.04, -0.34, -2.6]]}, {"site": "S3", "mean": -2.39, "tensor": [[-2.57, 0.25, 0.46], [0.27, -2.47, -0.07], [0.47, -0.2, -2.14]]}], "infrared_active_frequencies_cm-1": [56, 79, 88, 92, 134, 148, 166, 169, 197, 225, 227, 242, 256, 270, 275, 303, 321, 334, 340, 355, 509, 536], "permittivity_that_each_adds": [0.02, 0.15, 0.66, 0.44, 1.6, 0.07, 0.17, 2.14, 0.64, 0.13, 0.23, 0.13, 0.04, 0.32, 0.68, 0.4, 0.02, 0.03, 0.08, 0.03, 0.24, 0.17], "other_optical_frequencies_cm-1": [61, 73, 81, 89, 103, 128, 179, 180, 188, 207, 220, 221, 232, 247, 257, 277, 291, 299, 307, 327, 338, 351, 527, 546], "highest_polar_longitudinal_frequency_cm-1": 554}, "structure": {"cell": {"a": 9.484, "c": 5.999}, "sites": [["Er", "6c", 0.1549, 0.3958, 0], ["Be", "2b", "1/3", "2/3", 0.4129], ["Cr", "2a", 0, 0, 0.3344], ["S", "2b", "1/3", "2/3", 0.764], ["S", "6c", 0.099, 0.2291, 0.5907], ["S", "6c", 0.0999, 0.5791, 0.2767]], "relaxed_in": "r²SCAN", "starting_structure": "a calculated one from the Materials Project"}, "ground_state": {"method": "r²SCAN", "program": "our DFT code", "energy_above_hull_meV_per_atom": 55, "magnetic_order_without_4f_moments": "antiferromagnetic"}, "notes_on_the_results": {"notes": ["Perturbation theory here doesn't take r²SCAN with spin, so the electronic permittivity is PBEsol+U's, on the same structure. HSE06 gave no electronic permittivity. The response to a field didn't converge with the k-points of our usual mesh, and no finer one was run. So PBEsol stood in for HSE06, with a U of 2.8 eV on Cr. In our tests PBEsol+U's value was 8 to 34% above HSE06's in seven magnets, and 81% in one with a narrow gap, so it doesn't compare well with another crystal's in HSE06.", "Of the 8.38 that the ions add to the mean permittivity, 2.14 comes from the vibration at 169 cm⁻¹ (kinetic energy 74% S and 15% Er), 1.60 from that at 134 cm⁻¹ (38% S, 34% Er and 28% Cr) and 0.68 from that at 275 cm⁻¹ (50% Cr and 50% S). The lowest vibration that adds 0.1 or more is at 79 cm⁻¹ (93% Er), and adds 0.15. The polar vibrations' mean frequency, weighted by what each adds and taken over inverse squares, is 148 cm⁻¹.", "The lowest optical vibration's kinetic energy is 91% Er, and the highest one's 89% Be and 11% S.", "With so narrow a gap the electronic permittivity can be far off.", "For comparison, the crystal was relaxed again and calculated wholly in PBEsol, with a U of 2.8 eV on Cr. Its volume there is 4.2% smaller. Its gap on the k-mesh is then 1.01 eV. That gives a mean electronic permittivity of 8.86 and a static one of 16.6, with the lowest vibration at 51 cm⁻¹. That relaxation, and any run in PBEsol with phonons or Berry phases, count in this record's times, but not in its values.", "The remaining notes are on the crystal's structure and ground state.", "Without a U, the gap in r²SCAN of a compound with moments on an open d shell can be several times too narrow."]}, "run_times": {"this_property": ["Our DFT code, r²SCAN finite-difference Γ-point phonons with their ground state (24 atoms, 96 k-points, spin-polarised): 49 min on 16 vCPUs (Intel Xeon).", "Our DFT code, r²SCAN single point with Berry-phase polarisation, 25 runs (24 atoms, 112 k-points, spin-polarised): 29 s to 2.3 min each on 16 vCPUs, summing to 30 min.", "Our DFT code, HSE06 single point (24 atoms, 36 k-points, spin-polarised): 10 min on 16 vCPUs (AMD EPYC).", "Our DFT code, HSE06 DFPT permittivity and Born charges with their ground state (24 atoms, 36 k-points, spin-polarised): 8.3 h on 32 vCPUs (Intel Xeon).", "Our DFT code, PBEsol+U single point (24 atoms, 36 k-points, spin-polarised): 67 s on 4 vCPUs (AMD EPYC).", "Our DFT code, PBEsol+U single point, 2 runs (24 atoms, 112 k-points, spin-polarised): 30 to 45 s each on 16 vCPUs.", "Our DFT code, PBEsol+U single point with band energies, 6 runs (24 atoms, 112 k-points, spin-polarised): from 30 s (bands at 9 k-points) to 1.8 min (bands at 59 k-points) on 16 vCPUs, summing to 5.7 min.", "Our DFT code, PBEsol+U DFPT permittivity and Born charges with their ground state (24 atoms, 96 k-points, 288-point k-mesh for the field's response in a reduced basis, spin-polarised): 21 min on 32 vCPUs (Intel Xeon).", "Our DFT code, PBEsol+U relaxation (24 atoms, 36 k-points, spin-polarised, 8 steps): 2.1 min on 16 vCPUs (AMD EPYC).", "Our DFT code, PBEsol+U DFPT Γ-point phonons, permittivity and Born charges with their ground state (24 atoms, 96 k-points, spin-polarised): 89 min on 16 vCPUs (AMD EPYC).", "Together these used 327 vCPU-hours."]}}